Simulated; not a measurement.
{"formula": "Mg(N3)2·6H2O", "space_group": "Fmmm", "property": "Bader charges", "method": {"name": "r²SCAN+rVV10, with Bader's analysis of the density", "program": "our DFT code", "known_error": "In our tests on over 100 crystals, our DFT code's and VASP's mean charges of an element differed by 0.01 e in the median, and by about 0.3 e at most, in perchlorates, where our DFT code's match a calculation with all the electrons."}, "notes": ["Sites are numbered by element in the order of the structure's list, and are given only where an element's atoms differ by 0.05 e or more.", "A Bader charge is not an oxidation state: in a salt it's usually smaller, and in an alloy it also counts how the atoms share the space.", "Our own script averages the atoms' charges, and gives any maximum of the density on a bond between two like atoms of a non-metal or metalloid to those atoms.", "The remaining notes are on the crystal's structure and ground state.", "r²SCAN makes azides too stable beside N₂. So an azide can seem stable though the real one would release energy by giving off N₂.", "In a crystal of molecules, the gap in r²SCAN+rVV10 was typically 35 to 45% narrower than by G₀W₀ in our tests."], "values": {"mean_charges_e": {"Mg": 1.79, "O": -1.29, "N": -0.26, "H": 0.63}, "charges_of_unlike_sites_e": {"N1": -0.2, "N2": -0.28}, "mean_basin_volumes_Å3": {"Mg": 4.6, "O": 19.2, "N": 14.4, "H": 1.9}}, "structure": {"cell": {"a": 6.252, "b": 11.356, "c": 13.078}, "sites": [["Mg", "4a", 0, 0, 0], ["O", "8h", 0, 0.178, 0], ["O", "16n", 0.2278, 0, 0.1159], ["N", "8c", 0, 0.25, 0.25], ["N", "16m", 0, 0.1896, 0.3226], ["H", "16m", 0, 0.2291, 0.0604], ["H", "32p", 0.192, 0.0685, 0.3608]], "relaxed_in": "r²SCAN+rVV10", "starting_structure": "a calculated one from the Materials Project"}, "ground_state": {"method": "r²SCAN+rVV10", "program": "our DFT code", "energy_above_hull_meV_per_atom": 152, "magnetic_order": "none"}, "run_times": {"this_property": ["Our DFT code, r²SCAN+rVV10 single point with Bader charges (25 atoms, 192 k-points): 13 s on 16 vCPUs (Intel Xeon)."]}}